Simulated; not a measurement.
{"film": "amorphous In–Ga–Zn oxide (In:Ga:Zn = 1:3:6)", "defect": "one H in an oxygen vacancy", "method": "Plane-wave PAW DFT in VASP 6.6.1, with the potentials In_d, Ga_d_GW, Zn, O and H, at 450 eV, in a periodic amorphous cell of about 72 metal atoms, made self-consistent at the one k-point (¼, ¼, ¼). Each run begins with a rough one in PBEsol, which in a charged cell gives a BRMIX warning, as it starts from neutral atoms. Every run is a single point at a structure that r²SCAN relaxed in our DFT code, in a cell that a learned potential had quenched. A defect's structure is a minimum from a search about one site. It needn't be the lowest there, nor its charge the stable one. The cell has one defect for about 100 O, and a uniform background cancels any charge. Its O are matched to the perfect film's by the least movement, which also names any vacant site, and a distance from the defect is from the nearest of that site and its H. r²SCAN and LAK are meta-GGAs, and HSE06 is a screened hybrid. A hyperfine coupling, as ESR or ENDOR sees it, is between the cell's one unpaired electron and a nucleus, with the atoms at rest, scalar relativity and no spin–orbit coupling. It has an isotropic (Fermi contact) part and a dipolar one, and its principal values include both. The core's polarisation is included for O, and left out for the metals. The nuclear g-factors are 5.586 for ¹H, −0.758 for ¹⁷O, 1.231 for ¹¹⁵In, 1.344 for ⁶⁹Ga and 0.350 for ⁶⁷Zn, from PySCF's table. An atom's spin is that within its own sphere, so the atoms' spins add up to less than one, and H's small sphere holds only about 37% of a neutral H atom's. The spread is the share of the atoms over which the spin lies, by the participation ratio of their spins' sizes. The pattern's standard deviation is that in field of all the ESR lines together, resolved splittings included, from the couplings of all the cell's In, Ga and H, taken as those isotopes, over all directions, at a g of 2 and in a much greater field. It isn't one line's width, and where one nucleus gives most of it, ESR may see separate lines. In, Ga and Zn count as bonded to O within 2.65, 2.35 and 2.5 Å, and to H within 2.45, 2.2 and 2.25, and H to O within 1.3.", "film's_making": "The film is modelled by 8 cubic, periodic and stoichiometric cells of 154 atoms, with no surface and no hydrogen of their own. A learned potential cooled each from a melt, at 10 K/ps from 1,900 to 700 K, at no pressure. r²SCAN relaxed the cells to zero pressure, though a cube keeps a shear stress of about 1 GPa, and aged them: it put a vacancy (neutral, and +2) or a proton at each O, or a hydride beside each metal atom, relaxed, undid that and relaxed again, and kept any form that was over 0.04 eV lower with no O–O or metal–metal bond. A wider search can still find lower ones. A sputtered or ALD film isn't made so, and its structure may differ.", "known_errors": "Such a form is almost never the stable one, and many sites have none. Of about 2,100, 99% lay over the mean of the two neighbouring charges in HSE06, and a neutral H atom by 1.7 to 3.2 eV. In eight small radicals in r²SCAN, each element's largest principal values were on average within 3% of those of PySCF with all electrons. In another, whose spin lies in a p orbital of O, r²SCAN's isotropic part there was 50% too large, and HSE06's 4%. At a Zn with spin in its d shell, the core's term that is left out can exceed the isotropic coupling. In six defects' cells in r²SCAN, four k-points moved the largest isotropic coupling by at most 3%, though in three the gap closed, so a larger cell, which wasn't tried, might not hold the electron so. LAK's and HSE06's values are at r²SCAN's structure, and would differ at their own. No second code has repeated a film.", "lab_check": "Against the largest principal values at ten nuclei, of interstitial Zn in ZnSe, H in CaF₂, muonium in MgO and the radicals ZnH, GaO and InO, HSE06's median miss was 5%, with eight within 30%, which passes our bars of 15% and three quarters. r²SCAN's was 5%, and LAK's 6%. But the only Ga and In among them, in GaO and InO, were 46 and 68% too small in HSE06, 30 and 44% in r²SCAN, and 10 and 12% in LAK. We found no measured coupling of a vacancy, or in a film.", "series": "Hyperfine couplings: single H atoms in oxygen vacancies in amorphous In–Ga–Zn oxide (In:Ga:Zn = 1:3:6)", "cell": {"name": "cell 6, site 96", "atoms_with_no_defect": "In7 Ga21 Zn42 O84", "side_Å": 12.43, "film's_density_g/cm³": 5.44}, "charge": "0", "hydrogen_is": "H on metal", "metals_about_the_vacant_site_in_the_perfect_film": "In3Zn", "atoms_within_4_Å_of_the_defect_or_described_below,_by_their_numbers_in_this_cell,_xyz_in_Å": "the vacant site: 0.59 -0.05 0.26; H 153: 0.00 0.00 0.00; Zn 60: -1.64 0.23 0.48; In 1: 0.24 0.51 -1.95; In 6: 1.63 -1.13 1.98; In 4: 2.80 1.18 -0.30; O 145: -0.95 1.72 1.79; O 106: -1.87 0.73 -1.78; O 93: 1.03 2.39 -0.81; O 103: -2.15 -1.71 -0.11; O 79: -0.34 -1.68 -2.16; O 126: -0.11 -2.34 1.67; O 101: 2.32 0.00 -1.92; In 0: -0.33 -2.88 -0.35; O 100: 3.45 -0.26 1.15; Zn 30: -0.09 3.08 0.69; Ga 18: -2.31 -1.13 -1.87; In 5: -0.21 1.02 3.61; O 118: -3.44 0.70 1.12; O 134: 1.21 -0.49 3.96; O 77: 1.70 -3.63 -0.35; Zn 65: 5.10 -1.24 0.51", "about_this_form": ["In r²SCAN this form's highest filled level lies over the conduction edge or within 0.3 eV of it, so in a larger cell the band may take its electrons."], "electrons": "one more than O²⁻, OH⁻, H⁻ and H₂ need", "spin's_spread": {"r²SCAN": 0.079, "LAK": 0.062, "HSE06": 0.045}, "atom_with_the_most_spin_in_its_sphere": {"r²SCAN": "In 6", "LAK": "In 6", "HSE06": "In 6"}, "nuclei,_which_are_any_H_and_the_atoms_with_the_most_spin_or_contact_density": [{"nucleus": "¹H of atom 153", "neighbours_(and_how_many_O_each_metal_has)": "Zn at 1.73 Å (4 O), In at 2.03 Å (5 O); nearest O at 2.66 and 2.68 Å", "spin_in_s,_p_and_d": {"r²SCAN": "0.017 0.001 0.000", "LAK": "0.016 0.001 0.000", "HSE06": "0.015 0.001 0.000"}, "isotropic_coupling_MHz": {"r²SCAN": 68.9, "LAK": 64.4, "HSE06": 57.2}, "principal_values_MHz": {"r²SCAN": [65.9, 66.7, 74.0], "LAK": [60.9, 61.8, 70.5], "HSE06": [53.3, 54.1, 64.2]}}, {"nucleus": "¹¹⁵In of atom 6", "neighbours": "O at 2.13, 2.14, 2.19 and 2.22 Å; nearest metal Zn at 3.23 Å", "from_the_defect_Å": 2.28, "in_the_perfect_film": "O at 2.12, 2.12, 2.12, 2.16 and 2.23 Å; nearest metal Ga at 3.24 Å", "moved_from_there_Å": 0.18, "spin_in_s,_p_and_d": {"r²SCAN": "0.138 0.028 0.002", "LAK": "0.158 0.035 -0.001", "HSE06": "0.186 0.031 0.005"}, "isotropic_coupling_MHz": {"r²SCAN": 4517, "LAK": 4969, "HSE06": 5480}, "principal_values_MHz": {"r²SCAN": [4487, 4490, 4573], "LAK": [4926, 4933, 5048], "HSE06": [5441, 5446, 5554]}}, {"nucleus": "¹⁷O of atom 100", "neighbours_(and_how_many_O_each_metal_has)": "Zn at 2.03 Å (4 O), Zn at 2.03 Å (4 O), In at 2.14 Å (5 O), In at 2.19 Å (4 O)", "from_the_defect_Å": 3.0, "in_the_perfect_film": "Zn at 2.03 Å (4 O), Zn at 2.03 Å (4 O), In at 2.16 Å (6 O), In at 2.16 Å (5 O)", "moved_from_there_Å": 0.07, "spin_in_s,_p_and_d": {"r²SCAN": "0.018 0.043 0.000", "LAK": "0.019 0.055 0.000", "HSE06": "0.023 0.048 0.000"}, "isotropic_coupling_MHz": {"r²SCAN": -173, "LAK": -181, "HSE06": -212}, "principal_values_MHz": {"r²SCAN": [-165, -165, -190], "LAK": [-172, -172, -199], "HSE06": [-201, -202, -234]}}, {"nucleus": "¹⁷O of atom 126", "neighbours_(and_how_many_O_each_metal_has)": "Zn at 2.06 Å (4 O), Zn at 2.08 Å (5 O), In at 2.11 Å (5 O), In at 2.14 Å (4 O)", "from_the_defect_Å": 2.78, "in_the_perfect_film": "Zn at 2.03 Å (5 O), Zn at 2.04 Å (4 O), In at 2.10 Å (5 O), In at 2.12 Å (5 O)", "moved_from_there_Å": 0.11, "spin_in_s,_p_and_d": {"r²SCAN": "0.006 0.041 0.000", "LAK": "0.007 0.046 0.000", "HSE06": "0.008 0.048 0.000"}, "isotropic_coupling_MHz": {"r²SCAN": -58.5, "LAK": -62.7, "HSE06": -71.7}, "principal_values_MHz": {"r²SCAN": [-50.4, -50.5, -74.6], "LAK": [-54.2, -54.4, -79.4], "HSE06": [-61.5, -62.1, -91.4]}}, {"nucleus": "¹¹⁵In of atom 4", "neighbours": "O at 2.06, 2.12, 2.14, 2.21 and 2.28 Å; nearest metal Ga at 3.01 Å", "from_the_defect_Å": 2.59, "in_the_perfect_film": "O at 2.08, 2.16, 2.19, 2.20, 2.28 and 2.41 Å; nearest metal In at 2.96 Å", "moved_from_there_Å": 0.19, "spin_in_s,_p_and_d": {"r²SCAN": "0.013 0.003 0.000", "LAK": "0.012 0.002 0.000", "HSE06": "0.015 0.004 0.000"}, "isotropic_coupling_MHz": {"r²SCAN": 422, "LAK": 357, "HSE06": 423}, "principal_values_MHz": {"r²SCAN": [416, 418, 430], "LAK": [352, 354, 366], "HSE06": [416, 418, 434]}}, {"nucleus": "⁶⁷Zn of atom 65", "neighbours": "O at 1.94, 1.96, 2.03 and 2.08 Å; nearest metal Zn at 2.90 Å", "from_the_defect_Å": 4.67, "in_the_perfect_film": "O at 1.94, 1.95, 2.03 and 2.10 Å; nearest metal Zn at 2.86 Å", "moved_from_there_Å": 0.03, "spin_in_s,_p_and_d": {"r²SCAN": "0.010 0.004 0.001", "LAK": "0.010 0.004 0.001", "HSE06": "0.010 0.005 0.001"}, "isotropic_coupling_MHz": {"r²SCAN": 47.7, "LAK": 43.4, "HSE06": 44.5}, "principal_values_MHz": {"r²SCAN": [46.5, 47.1, 49.4], "LAK": [42.2, 42.7, 45.5], "HSE06": [43.2, 43.6, 46.5]}}, {"nucleus": "¹¹⁵In of atom 5", "neighbours": "O at 2.05, 2.09, 2.10, 2.18 and 2.24 Å; nearest metal Zn at 2.98 Å", "from_the_defect_Å": 3.6, "in_the_perfect_film": "O at 2.05, 2.09, 2.10, 2.18 and 2.24 Å; nearest metal Zn at 2.99 Å", "moved_from_there_Å": 0.04, "spin_in_s,_p_and_d": {"r²SCAN": "0.004 0.000 0.000", "LAK": "0.003 -0.001 0.000", "HSE06": "0.003 0.001 0.000"}, "isotropic_coupling_MHz": {"r²SCAN": 126, "LAK": 87, "HSE06": 97}, "principal_values_MHz": {"r²SCAN": [124, 124, 128], "LAK": [85, 86, 89], "HSE06": [95, 96, 101]}}], "ESR_pattern's_standard_deviation_mT": {"whole": {"r²SCAN": 465.9, "LAK": 511.4, "HSE06": 564.2}, "without_the_nucleus_that_adds_most": {"r²SCAN": 47.8, "LAK": 39.7, "HSE06": 46.1}}, "run_times": ["r²SCAN single point with spin, and hyperfine couplings, in VASP (154 atoms): 1,471 s on 16 vCPUs (AMD EPYC).", "LAK single point with spin, and hyperfine couplings, in VASP (154 atoms): 2,479 s on 16 vCPUs (AMD EPYC).", "HSE06 single point with spin, and hyperfine couplings, in VASP (154 atoms): 2,796 s on 32 vCPUs (Intel Xeon)."]}